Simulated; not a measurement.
{"formula": "Mo3CoB3", "space_group": "Cmcm", "property": "relaxed structure and formation energy", "method": {"name": "r²SCAN", "program": "dft", "known_error": "On alloys and other crystals with few anions or none in our tests, it missed measured formation enthalpies by 0.05 eV per atom and volumes by 1.5% on average."}, "notes": ["A learned potential took the relaxation's first steps, and DFT finished it. No distortion of lower symmetry was looked for, except any that an order of spins or orbitals brings, so the crystal may be unstable against one.", "The hull is built from a list of measured and predicted phases of these elements, in the same method. Most of those were relaxed by a learned potential and then loosely by DFT, which in a few left the potential's cell as it was.", "In our tests the cohesive energies of 22 transition metals missed by 0.4 eV per atom on average, and a compound carries its elements' errors in proportion.", "The states at the Fermi level are averaged over about 0.1 eV.", "A label such as Mo1 counts that element's sites, in the structure's order.", "The formation energy is relative to bcc Mo, ferromagnetic fcc Co (lower in r²SCAN than its usual form) and α-rhombohedral B.", "Our list of phases has no other structure of this formula, so none was compared.", "r²SCAN puts the magnetic metals Cr, Fe and Co too low in energy beside many of their compounds, so one that has been made can seem unstable, most of all where that element is among its competing phases. In our tests, the formation energies of CoSb, Co₂P, Zr₂Co, HfCo₂, FeGe, FeSi and Cr₃Si lay about 0.1 to 0.2 eV per atom above measured ones, but those of Pt's alloys with Cr or Fe (CrPt₃, FePt, FePt₃ and Fe₃Pt) lay about as far below."], "values": {"formation_energy_eV_per_atom": -0.485, "energy_above_hull_meV_per_atom": 0, "cohesive_energy_eV_per_atom": 6.23, "band_gap_eV": 0.0, "states_at_fermi_level_per_eV_per_atom": 0.46, "unenhanced_sommerfeld_coefficient_mJ_per_K2_per_mol_of_atoms": 1.08, "density_g_per_cm3": 8.84, "volume_Å3_per_atom": 10.18, "magnetic_order": "none", "dimensions_of_bonding": 3, "is_polar": false, "nearest_neighbours_Å": {"B–B": 1.88, "Co–B": 2.05, "Mo–B": 2.3}, "neighbours": {"Mo1": "7 B (6 at 2.34 and 1 at 2.48 Å), 2 Co at 2.68 Å and 8 Mo (4 at 2.84, 2 at 2.87 and 2 at 3.15 Å)", "Mo2": "6 B at 2.30 to 2.51 Å, 3 Co (2 at 2.64 and 1 at 2.68 Å) and 8 Mo at 2.84 to 3.15 Å", "Co": "4 B at 2.05 Å and 8 Mo (4 at 2.64 and 4 at 2.68 Å)", "B1": "2 B at 1.88 Å (114° apart) and 7 Mo (4 at 2.30, 2 at 2.34 and 1 at 2.48 Å)", "B2": "1 B at 1.88 Å, 2 Co at 2.05 Å and 6 Mo at 2.32 to 2.51 Å"}, "shortest_distances_of_other_pairs_Å": {"Co–Co": 3.15}, "lowest_mixture_of_other_formulas": [{"formula": "Mo2CoB2", "space_group": "Immm", "share_of_atoms": 0.714, "formation_energy_eV_per_atom": -0.461, "structure_is_from": "the Materials Project"}, {"formula": "MoB", "space_group": "I4_1/amd", "share_of_atoms": 0.286, "formation_energy_eV_per_atom": -0.525, "structure_is_from": "the Materials Project"}], "energy_above_that_mixture_meV_per_atom": -5}, "structure": {"cell": {"a": 3.152, "b": 8.423, "c": 10.732}, "sites": [["Mo", "4c", 0, 0.0005, 0.25], ["Mo", "8f", 0, 0.2879, 0.107], ["Co", "4a", 0, 0, 0], ["B", "4c", 0, 0.7063, 0.25], ["B", "8f", 0, 0.4147, 0.6027]], "relaxed_in": "r²SCAN", "before_relaxation": {"source": "a calculated one from the Materials Project", "space_group": "Cmcm", "cell": {"a": 3.151, "b": 8.428, "c": 10.738}, "sites": [["Mo", "4c", 0, 0.0006, 0.25], ["Mo", "8f", 0, 0.2879, 0.1071], ["Co", "4a", 0, 0, 0], ["B", "4c", 0, 0.7063, 0.25], ["B", "8f", 0, 0.4143, 0.6028]]}}, "notes_on_the_results": {"notes": ["The relaxed crystal is itself among the listed phases, one from the Materials Project, and the Materials Project or the COD lists a sample in its space group.", "No lower state came from starting with parallel or opposed spins."]}, "run_times": {"relaxation_and_ground_state": ["r²SCAN single point, 2 runs (14 atoms): 8 s (288 k-points, light settings) and 24 s (80 k-points, spin-polarised) on 4 vCPUs (AMD EPYC).", "r²SCAN single point, 9 runs: from 11 s (14 atoms, 648 k-points) to 79 s (28 atoms, 144 k-points, spin-polarised, light settings) on 16 vCPUs (AMD EPYC), summing to 5.2 min.", "r²SCAN relaxation (14 atoms, 288 k-points, 6 steps): 23 s on 16 vCPUs (AMD EPYC).", "r²SCAN single point with band energies (14 atoms, 300 k-points, bands at 302 k-points): 17 s on 16 vCPUs (AMD EPYC).", "Together these used 97 vCPU-minutes."]}}